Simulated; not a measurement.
{"formula": "CsAu", "space_group": "Pm-3m", "property": "the band gap in LAK, TASK, mTASK or HLE17, semilocal stand-ins for a hybrid", "method": {"name": "a meta-GGA made for gaps, starting from the crystal as relaxed in r²SCAN", "program": "VASP 6.6.1", "settings": {"functional": "HLE17"}, "run_in": "HLE17", "in_general": "Each meta-GGA is self-consistent on the ground state's structure and magnetic order, without spin–orbit coupling. In our tests against measured gaps, mean errors for s–p semiconductors and wide-gap insulators were: TASK +0.1 and −0.5 eV, mTASK +0.4 and +0.5, LAK −0.2 and −2.4, HLE17 −0.3 and −1.7, and r²SCAN −0.6 and −2.5. All were low for oxides with empty d shells, and TASK averaged −0.7 in oxides and fluorides. VASP gives the levels, and our own scripts find the band edges. Any check in GPAW calls Libxc through a wrapper of our own for LAK and HLE17, and makes some of its PAW files afresh.", "caveats": ["HLE17's authors scaled its exchange and correlation empirically, partly to match semiconductors' measured band gaps, and this crystal may have been among those used."]}, "values": {"band_gap_in_HLE17_in_eV": 1.46, "excess_of_the_least_direct_gap_over_the_band_gap_in_HLE17_in_eV": 0.5}, "structure": {"cell": {"a": 4.274}, "sites": [["Cs", "1a", 0, 0, 0], ["Au", "1b", 0.5, 0.5, 0.5]], "relaxed_in": "r²SCAN", "starting_structure": "a measured one from the Crystallography Open Database"}, "notes_on_the_results": {"notes": ["Band gap in HLE17, by VASP, on the structure that r²SCAN gave: 1.46 eV, indirect, from R to X. The least direct gap is 1.96 eV, at R.", "Band gap in r²SCAN itself, by our DFT code in the ground state: 1.32 eV, indirect, from R to X."]}, "run_times": {"this_calculation": ["VASP, HLE17 ground state and band-edge search (2 atoms, 108 k-points): 54 s on 16 vCPUs (Intel Xeon)."]}}